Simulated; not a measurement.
{"series": "The ions of ZrCl₄₋ₙBrₙ, in the gas", "what_changes": "the number of Cl ligands that Br replaces, n", "about": "These values are gathered from the members' own records, and the series may have further members that aren't given here. A pair of members is compared in the methods that have both. The methods disagree on it if two put it in opposite orders, each by more than any stated margin, and it's otherwise too close to tell if one is within that margin. Signs are counted likewise. A percentage is null where the mean size is within the margin. Agreement between methods doesn't show that they're right.", "quantities": [{"quantity": "the vertical ionisation energy, in eV", "methods_and_checks": ["Single points in PySCF, in a triple-zeta basis with diffuse functions (quadruple zeta for CCSD(T)), on ωB97X-D3(BJ) structures, with a shared spin–orbit shift and, unless the value is vertical, zero-point energy. A member may never have been made. The check that follows covers only the members that are marked as within it. On 24 measured vertical ionisation energies of transition metals' compounds (d⁰ and d¹⁰ halides and oxides, metallocenes and two carbonyls), ωB97M-V is off by a mean of 0.22 eV (2.3%), which passes the limit of 5% that was set beforehand, as do its trends."], "members": [{"member": "ZrCl4", "note": "It's within the check.", "ωB97M-V": 11.99, "PBE0-D3(BJ)": 11.48, "r²SCAN-D4": 11.17, "B2GP-PLYP-D3(BJ)": 11.8, "CCSD(T)": 12.01}, {"member": "ZrCl3Br", "note": "It's within the check.", "ωB97M-V": 11.24, "PBE0-D3(BJ)": 10.99, "r²SCAN-D4": 10.77, "B2GP-PLYP-D3(BJ)": 11.24, "CCSD(T)": 11.31}, {"member": "ZrCl2Br2", "note": "It's within the check.", "ωB97M-V": 11.02, "PBE0-D3(BJ)": 10.69, "r²SCAN-D4": 10.51, "B2GP-PLYP-D3(BJ)": 10.91, "CCSD(T)": 11.05}, {"member": "ZrClBr3", "note": "It's within the check.", "ωB97M-V": 10.91, "PBE0-D3(BJ)": 10.49, "r²SCAN-D4": 10.31, "B2GP-PLYP-D3(BJ)": 10.73, "CCSD(T)": 10.9}, {"member": "ZrBr4", "note": "It's within the check.", "ωB97M-V": 10.86, "PBE0-D3(BJ)": 10.39, "r²SCAN-D4": 10.16, "B2GP-PLYP-D3(BJ)": 10.66, "CCSD(T)": 10.84}], "agreement": {"margin": 0.05, "all methods": {"on_each_member's_sign": {"agree": 5, "disagree": 0}, "on_each_pair's_order": {"agree": 9, "disagree": 0, "too_close_to_tell": 1}}, "PBE0-D3(BJ) against ωB97M-V": {"on_each_member's_sign": {"agree": 5, "disagree": 0}, "on_each_pair's_order": {"agree": 9, "disagree": 0, "too_close_to_tell": 1}, "mean_difference": -0.396, "mean_absolute_difference_as_percent_of_the_mean_size": 3.5, "mean_absolute_difference_in_changes_between_members_as_percent_of_their_mean_size": 25.5}, "r²SCAN-D4 against ωB97M-V": {"on_each_member's_sign": {"agree": 5, "disagree": 0}, "on_each_pair's_order": {"agree": 9, "disagree": 0, "too_close_to_tell": 1}, "mean_difference": -0.62, "mean_absolute_difference_as_percent_of_the_mean_size": 5.5, "mean_absolute_difference_in_changes_between_members_as_percent_of_their_mean_size": 34.4}, "B2GP-PLYP-D3(BJ) against ωB97M-V": {"on_each_member's_sign": {"agree": 5, "disagree": 0}, "on_each_pair's_order": {"agree": 9, "disagree": 0, "too_close_to_tell": 1}, "mean_difference": -0.136, "mean_absolute_difference_as_percent_of_the_mean_size": 1.2, "mean_absolute_difference_in_changes_between_members_as_percent_of_their_mean_size": 18.5}, "CCSD(T) against ωB97M-V": {"on_each_member's_sign": {"agree": 5, "disagree": 0}, "on_each_pair's_order": {"agree": 9, "disagree": 0, "too_close_to_tell": 1}, "mean_difference": 0.018, "mean_absolute_difference_as_percent_of_the_mean_size": 0.3, "mean_absolute_difference_in_changes_between_members_as_percent_of_their_mean_size": 8.5}}}, {"quantity": "the adiabatic ionisation energy, in eV", "methods_and_checks": ["Single points in PySCF, in a triple-zeta basis with diffuse functions (quadruple zeta for CCSD(T)), on ωB97X-D3(BJ) structures, with a shared spin–orbit shift and, unless the value is vertical, zero-point energy. A member may never have been made. Each ion has the lowest form that any start reached. Other isomers weren't searched for, and may lie lower. The check that follows covers only the members that are marked as within it. On 23 measured adiabatic ionisation energies of transition metals' compounds (small oxides, carbonyls, Cp compounds and three monofluorides), ωB97M-V is off by a mean of 0.22 eV (2.9%), which passes the limit of 5% that was set beforehand, as do its trends."], "members": [{"member": "ZrCl4", "ωB97M-V": 11.3, "PBE0-D3(BJ)": 11.11, "r²SCAN-D4": 11.08, "B2GP-PLYP-D3(BJ)": 11.29, "CCSD(T)": 11.4}, {"member": "ZrCl3Br", "ωB97M-V": 10.77, "PBE0-D3(BJ)": 10.64, "r²SCAN-D4": 10.63, "B2GP-PLYP-D3(BJ)": 10.8, "CCSD(T)": 10.89}, {"member": "ZrCl2Br2", "ωB97M-V": 10.45, "PBE0-D3(BJ)": 10.31, "r²SCAN-D4": 10.31, "B2GP-PLYP-D3(BJ)": 10.46, "CCSD(T)": 10.56}, {"member": "ZrClBr3", "ωB97M-V": 10.41, "PBE0-D3(BJ)": 10.26, "r²SCAN-D4": 10.26, "B2GP-PLYP-D3(BJ)": 10.41, "CCSD(T)": 10.5}, {"member": "ZrBr4", "ωB97M-V": 10.37, "PBE0-D3(BJ)": 10.21, "r²SCAN-D4": 10.2, "B2GP-PLYP-D3(BJ)": 10.35, "CCSD(T)": 10.45}], "agreement": {"margin": 0.05, "all methods": {"on_each_member's_sign": {"agree": 5, "disagree": 0}, "on_each_pair's_order": {"agree": 8, "disagree": 0, "too_close_to_tell": 2}}, "PBE0-D3(BJ) against ωB97M-V": {"on_each_member's_sign": {"agree": 5, "disagree": 0}, "on_each_pair's_order": {"agree": 8, "disagree": 0, "too_close_to_tell": 2}, "mean_difference": -0.154, "mean_absolute_difference_as_percent_of_the_mean_size": 1.4, "mean_absolute_difference_in_changes_between_members_as_percent_of_their_mean_size": 6.3}, "r²SCAN-D4 against ωB97M-V": {"on_each_member's_sign": {"agree": 5, "disagree": 0}, "on_each_pair's_order": {"agree": 8, "disagree": 0, "too_close_to_tell": 2}, "mean_difference": -0.164, "mean_absolute_difference_as_percent_of_the_mean_size": 1.5, "mean_absolute_difference_in_changes_between_members_as_percent_of_their_mean_size": 8.6}, "B2GP-PLYP-D3(BJ) against ωB97M-V": {"on_each_member's_sign": {"agree": 5, "disagree": 0}, "on_each_pair's_order": {"agree": 8, "disagree": 0, "too_close_to_tell": 2}, "mean_difference": 0.002, "mean_absolute_difference_as_percent_of_the_mean_size": 0.1, "mean_absolute_difference_in_changes_between_members_as_percent_of_their_mean_size": 5.4}, "CCSD(T) against ωB97M-V": {"on_each_member's_sign": {"agree": 5, "disagree": 0}, "on_each_pair's_order": {"agree": 8, "disagree": 0, "too_close_to_tell": 2}, "mean_difference": 0.1, "mean_absolute_difference_as_percent_of_the_mean_size": 0.9, "mean_absolute_difference_in_changes_between_members_as_percent_of_their_mean_size": 4.5}}}, {"quantity": "the adiabatic electron affinity, in eV", "methods_and_checks": ["Single points in PySCF, in a triple-zeta basis with diffuse functions (quadruple zeta for CCSD(T)), on ωB97X-D3(BJ) structures, with a shared spin–orbit shift and, unless the value is vertical, zero-point energy. A member may never have been made. Each ion has the lowest form that any start reached. Other isomers weren't searched for, and may lie lower. The check that follows covers only the members that are marked as within it. On 36 measured adiabatic electron affinities of transition metals' compounds (mostly oxides and carbonyls, with only two halides), ωB97M-V is off by a mean of 0.20 eV (9.8%), which passes the limit of 12% that was set beforehand, as do its trends."], "members": [{"member": "ZrCl4", "ωB97M-V": 1.69, "PBE0-D3(BJ)": 1.58, "r²SCAN-D4": 1.51, "B2GP-PLYP-D3(BJ)": 1.53, "CCSD(T)": 1.57}, {"member": "ZrCl3Br", "ωB97M-V": 1.76, "PBE0-D3(BJ)": 1.64, "r²SCAN-D4": 1.56, "B2GP-PLYP-D3(BJ)": 1.57, "CCSD(T)": 1.63}, {"member": "ZrCl2Br2", "ωB97M-V": 1.82, "PBE0-D3(BJ)": 1.69, "r²SCAN-D4": 1.6, "B2GP-PLYP-D3(BJ)": 1.61, "CCSD(T)": 1.68}, {"member": "ZrClBr3", "ωB97M-V": 1.88, "PBE0-D3(BJ)": 1.73, "r²SCAN-D4": 1.65, "B2GP-PLYP-D3(BJ)": 1.64, "CCSD(T)": 1.73}, {"member": "ZrBr4", "ωB97M-V": 1.93, "PBE0-D3(BJ)": 1.78, "r²SCAN-D4": 1.69, "B2GP-PLYP-D3(BJ)": 1.67, "CCSD(T)": 1.78}], "agreement": {"margin": 0.05, "all methods": {"on_each_member's_sign": {"agree": 5, "disagree": 0}, "on_each_pair's_order": {"agree": 6, "disagree": 0, "too_close_to_tell": 4}}, "PBE0-D3(BJ) against ωB97M-V": {"on_each_member's_sign": {"agree": 5, "disagree": 0}, "on_each_pair's_order": {"agree": 7, "disagree": 0, "too_close_to_tell": 3}, "mean_difference": -0.132, "mean_absolute_difference_as_percent_of_the_mean_size": 7.3, "mean_absolute_difference_in_changes_between_members_as_percent_of_their_mean_size": 18.3}, "r²SCAN-D4 against ωB97M-V": {"on_each_member's_sign": {"agree": 5, "disagree": 0}, "on_each_pair's_order": {"agree": 6, "disagree": 0, "too_close_to_tell": 4}, "mean_difference": -0.214, "mean_absolute_difference_as_percent_of_the_mean_size": 11.8, "mean_absolute_difference_in_changes_between_members_as_percent_of_their_mean_size": 25.0}, "B2GP-PLYP-D3(BJ) against ωB97M-V": {"on_each_member's_sign": {"agree": 5, "disagree": 0}, "on_each_pair's_order": {"agree": 6, "disagree": 0, "too_close_to_tell": 4}, "mean_difference": -0.212, "mean_absolute_difference_as_percent_of_the_mean_size": 11.7, "mean_absolute_difference_in_changes_between_members_as_percent_of_their_mean_size": 41.7}, "CCSD(T) against ωB97M-V": {"on_each_member's_sign": {"agree": 5, "disagree": 0}, "on_each_pair's_order": {"agree": 7, "disagree": 0, "too_close_to_tell": 3}, "mean_difference": -0.138, "mean_absolute_difference_as_percent_of_the_mean_size": 7.6, "mean_absolute_difference_in_changes_between_members_as_percent_of_their_mean_size": 13.3}}}, {"quantity": "the peak of the total cross section for ionisation by electrons, in Å²", "methods_and_checks": ["The binary-encounter-Bethe (BEB) model, on PySCF's Hartree–Fock orbitals with its threshold moved to DFT's ionisation energy, or on G₀W₀'s levels from ωB97X-D3(BJ). Both have core potentials beyond Ne. On 1 measured peak cross section of a transition metal's compound, BEB on Hartree–Fock's levels is off by 0.30 Å² (2.0%), but that is too few to judge."], "members": [{"member": "ZrCl4", "BEB on Hartree–Fock's levels": 15.4, "BEB on G₀W₀'s levels": 17.3}, {"member": "ZrCl3Br", "BEB on Hartree–Fock's levels": 16.1, "BEB on G₀W₀'s levels": 18.1}, {"member": "ZrCl2Br2", "BEB on Hartree–Fock's levels": 16.7, "BEB on G₀W₀'s levels": 19.1}, {"member": "ZrClBr3", "BEB on Hartree–Fock's levels": 17.6, "BEB on G₀W₀'s levels": 20.0}, {"member": "ZrBr4", "BEB on Hartree–Fock's levels": 18.8, "BEB on G₀W₀'s levels": 20.9}], "agreement": {"BEB on G₀W₀'s levels against BEB on Hartree–Fock's levels": {"on_each_member's_sign": {"agree": 5, "disagree": 0}, "on_each_pair's_order": {"agree": 10, "disagree": 0}, "mean_difference": 2.16, "mean_absolute_difference_as_percent_of_the_mean_size": 12.8, "mean_absolute_difference_in_changes_between_members_as_percent_of_their_mean_size": 16.9}}}, {"quantity": "the mean static electronic polarisability, in Å³", "methods_and_checks": ["ωB97M-V without its VV10 term, in PySCF, with all electrons in x2c-TZVPPall and diffuse functions. The polarisability is the electronic part alone, from the dipole in small static fields. The check that follows covers only the members that are marked as within it. On 16 measured polarisabilities (of hydrides, halides, three metallocenes and OsO4), ωB97M-V is off by a mean of 0.31 Å³ (3.6%), which passes the limit of 6% that was set beforehand, as do its trends."], "members": [{"member": "ZrCl4", "ωB97M-V": 14.3}, {"member": "ZrCl3Br", "ωB97M-V": 15.4}, {"member": "ZrCl2Br2", "ωB97M-V": 16.6}, {"member": "ZrClBr3", "ωB97M-V": 17.8}, {"member": "ZrBr4", "ωB97M-V": 19.0}]}]}